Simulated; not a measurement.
{"formula": "Y6SbS4", "space_group": "Cmcm", "property": "orbital make-up of the electronic states", "method": {"name": "r²SCAN, with Löwdin's projections of the states", "program": "our DFT code", "known_error": "In our tests on 61 crystals, our DFT code and VASP agreed within 0.05 eV on a centre and 1 point on a share nine times in ten, but another choice of orbitals often changes a share by 10 to 60% of itself, and typically moves a centre by 0.1 eV, or by 0.3 for an early metal's d and 0.7 for a metal's p."}, "notes": ["Our DFT code projects the states on free atoms' orbitals, made orthogonal by Löwdin's method, and our own script averages over energy, so counts and shares are approximate.", "A shell's centre is the mean energy of the middle 80% of its filled states, over all its element's atoms, and its marks are the means around their 10% and 90% points. Its count includes its share of the bonds, so a formally empty shell has one too.", "Energies are from the Fermi level, and states are counted down to −17 eV. A shell may have gaps between its marks, so its centre is a mean and needn't be a level. Weight in a distant band can pull a mark far out, and the centre too.", "Densities of states are of both spins, and are converged to about 5%, except beside narrow peaks and in dips. Those at the Fermi level are averaged over about 0.1 eV, so beside a steep edge they take in its tail.", "The rest of the states lies in shells that aren't named, such as most elements' outer s, or in no orbital, as between the atoms. Most metals' empty p shells aren't projected on, so their neighbours' counts and shares take in part of that weight.", "The d shell of Y is wide enough to take in part of the neighbours' states, so its weight in the filled states and at the Fermi level can be too high.", "These states are calculated without spin–orbit coupling, which would split Sb 5p."], "values": {"filled_shells": {"Y 4d": {"electrons_per_atom": 2.2, "centre_eV": null, "lower_mark_eV": null, "upper_mark_eV": -0.2}, "Sb 5s": {"electrons_per_atom": 1.5, "centre_eV": -9.98, "lower_mark_eV": -10.3, "upper_mark_eV": -9.1}, "Sb 5p": {"electrons_per_atom": 3.8, "centre_eV": -3.21, "lower_mark_eV": -4.2, "upper_mark_eV": -2.1}, "S 3p": {"electrons_per_atom": 4.6, "centre_eV": -5.39, "lower_mark_eV": -6.4, "upper_mark_eV": -4.5}}, "states_at_the_fermi_level_per_eV_per_atom": 0.56, "mean_states_per_eV_per_atom_in_ranges_from_the_fermi_level": {"−1.5 to 0 eV": 0.42, "−0.3 to 0 eV": 0.55, "0 to 0.3 eV": 0.54, "0 to 1.5 eV": 0.53}, "shares_at_the_fermi_level_percent": {"Y 4d": 84, "S 3p": 5, "Sb 5p": 1, "the rest": 10}, "states_at_the_fermi_level_per_eV_per_atom_of_its_element": {"Y 4d": 0.87, "Sb 5s": 0.01, "Sb 5p": 0.07, "S 3p": 0.079}}, "structure": {"cell": {"a": 3.996, "b": 12.855, "c": 19.992}, "sites": [["Y", "4a", 0, 0, 0], ["Y", "4c", 0, 0.1557, 0.25], ["Y", "8f", 0, 0.2703, 0.5903], ["Y", "8f", 0, 0.4561, 0.1595], ["Sb", "4c", 0, 0.8338, 0.25], ["S", "8f", 0, 0.0909, 0.1221], ["S", "8f", 0, 0.3601, 0.0374]], "relaxed_in": "r²SCAN", "starting_structure": "a calculated one from the Alexandria database"}, "ground_state": {"method": "r²SCAN", "program": "our DFT code", "energy_above_hull_meV_per_atom": 8, "magnetic_order": "none"}, "notes_on_the_results": {"notes": ["Part of Y 4d lies far down, among the s bands, which pull its lower mark down to −9.6 eV, and can pull its centre too, which comes out at −3.09 eV, so neither is given as a value.", "Within 1.5 eV of the Fermi level the density of states, per eV and atom and averaged over about 0.1 eV, is highest (0.77) at the upper end of that range. Within 1.5 eV of the Fermi level it is lowest (0.22) at the lower end of that range."]}, "run_times": {"this_property": ["Our DFT code, r²SCAN single point with density of states (22 atoms, 243 k-points, 1,156-point k-mesh for the density of states): 2.1 min on 16 vCPUs (AMD EPYC)."]}}